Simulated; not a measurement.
{"formula": "TaVO4", "space_group": "I4_1md", "property": "surface energy and band edges", "of": {"face": "(1 0 0)", "termination": "O, with TaVO2 at 1.32 Å beneath it as cut"}, "method": {"name": "r²SCAN+U (U = 1 eV on V) on a slab, with HSE06 for the band edges that are marked so", "program": "dft", "known_error": "Magnets with a gap are untested, and on ten faces of other crystals ionisation energies were on average 0.8 eV too low in r²SCAN and 0.4 eV off in HSE06, and up to 1.7 and 1.1 too low. No slab in those tests had a U."}, "notes": ["The slab was started in the crystal's magnetic order, and no other was tried at the face.", "The band edges are the crystal's own, and leave out the face's states in the gap.", "The moments are sizes, for each element's outermost atoms, however deep those lie. Each is within a sphere whose radius is about 0.4 of its atom's shortest bond, so a change in that bond at the face changes the value by that alone.", "The cut breaks 5.0 Ta–O (2.00 Å) and 5.0 V–O (1.98 Å) bonds per nm², for the two new faces together.", "The slab is bare and stoichiometric. A learned potential (PET-OMat) chose its cut and starting positions, from which r²SCAN+U relaxed it, with its middle held. A reconstruction may have been missed.", "The values leave out spin–orbit coupling.", "The remaining notes are on the crystal's structure and ground state.", "In our tests on oxides, the gap in r²SCAN with a U missed measured ones by 0.5 eV on average, and was about as often too wide as too narrow.", "r²SCAN+U can choose the wrong magnetic order, or give one to a crystal that really has none."], "caution": "Some of these results are doubtful; see the notes after them.", "structure": {"cell": {"a": 6.614, "c": 6.091}, "sites": [["Ta", "4a", 0, 0, 0], ["V", "4a", 0, 0, 0.4883], ["O", "8b", 0, 0.2991, 0.4809], ["O", "8b", 0, 0.3022, 0.9947]], "relaxed_in": "r²SCAN+U (U = 1 eV on V)", "starting_structure": "a calculated one from the Materials Project", "slab": {"atoms": 72, "thickness_A": 19.8, "surface_cell": {"a": 6.09, "b": 6.61, "gamma": 90.0}}}, "values": {"surface_energy_J_per_m2": 1.09, "ionisation_energy_eV": 6.15, "electron_affinity_eV": 4.89, "ionisation_energy_hse06_eV": 7.18, "electron_affinity_hse06_eV": 4.36, "gap_at_face_eV": 0.68, "filled_surface_states_above_valence_top_eV": 0.58, "tensile_surface_stress_averaged_over_directions_N_per_m": 1.0, "outer_atoms_move_out_from_slab_middle_A": {"O": -0.03}, "moment_within_spheres_of_topmost_atoms_μB": {"V": 1.47}, "their_moment_within_spheres_in_the_crystal_μB": {"V": 1.54}}, "ground_state": {"method": "r²SCAN+U", "program": "dft", "energy_above_hull_meV_per_atom": 0, "magnetic_order": "ferromagnetic"}, "notes_on_the_results": {"notes": ["The surface energy isn't converged with thickness, or else the two slabs' spins or orbitals are in different states: a thinner slab gives 0.98 J/m².", "In HSE06 the crystal and the slab may have their open shells in different states, so its band edges are less sure.", "The surface stress isn't converged with thickness: a thinner slab gives 1.9 N/m.", "In the slab's middle, the orbitals that have a U started from the crystal's own filling. Near its faces they went on from a thinner slab's, which had started from that too. The free atoms were slightly shaken. Some or all of the outer V ions ended in another filling than the crystal's. The outer ions' other fillings weren't searched, and one may lie lower."]}, "run_times": {"this_property": ["The learned potential PET-OMat, first guess at the structure, which DFT may not use (12 atoms): 10 s on 4 vCPUs (AMD EPYC).", "The learned potential PET-OMat, screening and relaxations of candidate slabs, 4 runs (at most 96 atoms): from 68 s (1 face) to 4.3 min (13 faces) on 16 vCPUs, summing to 9.2 min.", "r²SCAN+U relaxation in a fixed cell, 7 runs (spin-polarised): from 22 s (12 atoms, 96 k-points, 5 steps) to 3.9 min (72 atoms, 16 k-points, cell with vacuum, 7 steps) on 16 vCPUs (AMD EPYC), summing to 11 min.", "r²SCAN+U single point, 5 runs (12 atoms, spin-polarised): from 14 s (128 k-points) to 47 s (275 k-points) on 4 vCPUs (AMD EPYC), summing to 2.1 min.", "r²SCAN+U single point, 10 runs (spin-polarised): from 20 s (36 atoms, 9 k-points, cell with vacuum) to 10 min (96 atoms, 8 k-points, cell with vacuum) on 16 vCPUs (AMD EPYC), summing to 24 min.", "r²SCAN+U single point, 2 runs (spin-polarised, cell with vacuum): 9.2 min (72 atoms, 70 k-points) and 21 min (96 atoms, 45 k-points) on 32 vCPUs (AMD EPYC).", "r²SCAN+U single point with band energies, 2 runs (spin-polarised, cell with vacuum): 2.9 min (60 atoms, 16 k-points, bands at 38 k-points) and 3.8 min (72 atoms, 25 k-points, bands at 20 k-points) on 16 vCPUs (AMD EPYC).", "r²SCAN+U single point with band energies (12 atoms, 4×4×4 k-mesh, bands at 1 k-point, spin-polarised): 10 s on 4 vCPUs (AMD EPYC).", "HSE06 single point with band energies (12 atoms, 4×4×4 k-mesh, bands at 7 k-points, spin-polarised): 40 s on 16 vCPUs (Intel Xeon).", "HSE06 single point, 2 runs (9 k-points, spin-polarised, cell with vacuum): 16 min (36 atoms) and 37 min (48 atoms) on 16 vCPUs (AMD EPYC).", "Together these used 44 vCPU-hours.", "These runs were for 4 cuts of its faces together."]}}